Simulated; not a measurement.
{"formula": "Hf4In5Ga2", "space_group": "P2/m", "property": "Bader charges", "method": {"name": "r²SCAN, with Bader's analysis of the density", "program": "our DFT code", "known_error": "In our tests on over 100 crystals, our DFT code's and VASP's mean charges of an element differed by 0.01 e in the median, and by about 0.3 e at most, in perchlorates, where our DFT code's match a calculation with all the electrons."}, "notes": ["Sites are numbered by element in the order of the structure's list, and are given only where an element's atoms differ by 0.05 e or more.", "A Bader charge is not an oxidation state: in a salt it's usually smaller, and in an alloy it also counts how the atoms share the space.", "Our own script averages the atoms' charges, and gives any maximum of the density on a bond between two like atoms of a non-metal or metalloid to those atoms.", "Electrons between the atoms, as in an electride, count as an atom's unless the density has a maximum there.", "The values leave out spin–orbit coupling."], "structure": {"cell": {"a": 7.626, "b": 3.132, "c": 9.536, "beta": 94.46}, "sites": [["Hf", "2m", 0.2475, 0, 0.5585], ["Hf", "2m", 0.3201, 0, 0.1293], ["In", "1b", 0, 0.5, 0], ["In", "2n", 0.0538, 0.5, 0.3144], ["In", "2n", 0.326, 0.5, 0.8474], ["Ga", "2n", 0.4367, 0.5, 0.3679]], "relaxed_in": "r²SCAN", "starting_structure": "a calculated one from the Alexandria database"}, "values": {"mean_charges_e": {"Hf": 1.07, "In": -0.51, "Ga": -0.87}, "charges_of_unlike_sites_e": {"In1": -0.43, "In2": -0.53, "In3": -0.52}, "mean_basin_volumes_Å3": {"Hf": 17.3, "In": 23.9, "Ga": 19.2}}, "ground_state": {"method": "r²SCAN", "program": "our DFT code", "energy_above_hull_meV_per_atom": 90, "magnetic_order": "none"}, "run_times": {"this_property": ["Our DFT code, r²SCAN single point with Bader charges (11 atoms, 400 k-points): 32 s on 16 vCPUs (Intel Xeon)."]}}